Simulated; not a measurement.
{"formula": "NiAu2InO6", "space_group": "C2/c", "property": "altermagnetism and spin splitting", "method": {"name": "r²SCAN+U (U = 2.4 eV on Ni)", "program": "dft", "known_error": "Its classing of a given order agreed with a second analysis for all 137 antiferromagnets in our tests, so it is as sure as the calculated order and structure."}, "notes": ["The values leave out spin–orbit coupling.", "The remaining notes are on the crystal's structure and ground state.", "In our tests on oxides, the gap in r²SCAN with a U missed measured ones by 0.5 eV on average, and was about as often too wide as too narrow.", "r²SCAN+U can choose the wrong magnetic order, or give one to a crystal that really has none."], "caution": "The crystal's structure or ground state is in some doubt; see the notes after the results.", "structure": {"cell": {"a": 11.729, "b": 7.213, "c": 5.767, "beta": 103.47}, "sites": [["Ni", "4e", 0, 0.1113, 0.25], ["Au", "8f", 0.247, 0.363, 0.2502], ["In", "4e", 0, 0.6642, 0.25], ["O", "8f", 0.077, 0.3064, 0.1314], ["O", "8f", 0.084, 0.0788, 0.6315], ["O", "8f", 0.1781, 0.3863, 0.7213]], "relaxed_in": "r²SCAN+U (U = 2.4 eV on Ni)", "starting_structure": "a calculated one from the Alexandria database"}, "values": {"is_altermagnet": false, "largest_spin_moment_within_a_sphere_μB": 1.03}, "ground_state": {"method": "r²SCAN+U", "program": "dft", "energy_above_hull_meV_per_atom": 59, "magnetic_order": "antiferromagnetic"}, "notes_on_the_results": {"notes": ["In the calculated order, spins are opposed in all of the Ni–Ni pairs at 3.30 Å. The real crystal's pattern can be another.", "It isn't an altermagnet, since a translation takes one spin's atoms to the other's, which makes the two spins' bands the same at every k-point. None of the orders that were searched is one.", "The remaining notes are on the crystal's structure and ground state.", "The crystal's relaxation moved far from the starting structure."]}}